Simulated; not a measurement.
{"formula": "SrCaLaSbO6", "space_group": "Pc", "property": "lattice thermal conductivity", "of": {"temperature_K": 300}, "method": {"name": "the phonons' Boltzmann equation with three-phonon, four-phonon and isotope scattering, and wave-like tunnelling between branches, on forces from r²SCAN", "program": "The DFT code, phono3py 4.13 and FourPhonon 1.3, with our own scripts for the force constants", "known_error": "In our test of r²SCAN near 300 K on 44 crystals that are bonded in three dimensions, it lay typically 13% above single crystals' measured values and 50% above polycrystals', and one in ten was off by a factor of 2."}, "notes": ["The crystal is taken as perfectly ordered, and any mixing of its elements on one kind of site, as in a solid solution, would usually lower the conductivity, and greatly if their masses differ widely.", "The conductivity is a mean over directions, for the perfect lattice as it is at 0 K, whether or not that survives to this temperature.", "The force constants were fitted to the forces in 142 randomly displaced supercells, with Born charges found by perturbation theory with r²SCAN.", "The strongest bonds set the cubic forces' share, which says little of a loosely held atom.", "The carriers' medians are weighted by the heat that each mode carries, and that of the free path needn't be the product of the other two. These medians follow whichever modes still carry the heat, so more scattering can raise them.", "Branches are counted from the lowest at each wavevector.", "The phonons' mesh has 315 wavevectors, and a listed mode's share of the heat is that of all its equivalent wavevectors together. The modes nearest Γ also stand for the longer waves that the mesh misses, so their shares, and those of the lowest frequencies, depend on the mesh.", "Tunnelling between branches is in the conductivity, and is left out of the shares of the heat and of the medians.", "Wavevectors q are in the reciprocal axes of the conventional cell.", "The values leave out spin–orbit coupling.", "The remaining notes are on the crystal's structure and ground state.", "The gap in r²SCAN is typically 20 to 30% too narrow, by our tests."], "values": {"conductivity_W_per_m_K": 3.3, "conductivity_by_axis_W_per_m_K": {"a": 3.4, "b": 3.0, "c": 3.5}, "isotopically_pure_conductivity_W_per_m_K": 3.3, "conductivity_in_100_nm_grains_W_per_m_K": 2.2, "conductivity_by_axis_within_one_100_nm_grain_W_per_m_K": {"a": 2.2, "b": 2.0, "c": 2.3}, "frequency_below_which_heat_is_carried_in_100_nm_grains_cm-1": {"50%": 62, "90%": 162}, "percent_of_heat_by_the_lowest_three_branches_in_100_nm_grains": 76, "lattice_thermal_diffusivity_mm2_per_s": 1.4, "isochoric_heat_capacity_MJ_per_m3_K": 2.37, "heat_carriers": {"median_free_path_nm": 54, "median_speed_km_per_s": 3.2, "median_lifetime_ps": 12, "percent_of_heat_capacity_that_carries_half_the_heat": 0.34}, "frequency_below_which_heat_is_carried_cm-1": {"50%": 49, "90%": 120}, "percent_of_heat_by_frequency_cm-1": {"0 to 40": 28, "40 to 60": 34, "60 to 80": 22, "80 to 100": 5, "100 to 120": 2, "120 to 140": 2, "140 to 160": 2, "160 to 180": 1, "180 to 200": 0, "over 200": 5}, "percent_of_heat_by_branch": {"1": 25, "2": 28, "3": 31, "4": 2, "5": 1, "6": 1, "7 to 60": 12}, "modes_that_carry_the_most_heat": [{"branch": 3, "at": "q = (1/9, 0, −1/5)", "equivalent_wavevectors": 2, "frequency_cm-1": 45, "speed_km_per_s": 5.9, "lifetime_ps": 28, "percent_of_heat": 5.2}, {"branch": 3, "at": "q = (1/9, 0, 0)", "equivalent_wavevectors": 2, "frequency_cm-1": 46, "speed_km_per_s": 5.6, "lifetime_ps": 24, "percent_of_heat": 4.3}, {"branch": 3, "at": "q = (0, 1/7, 0)", "equivalent_wavevectors": 2, "frequency_cm-1": 47, "speed_km_per_s": 5.4, "lifetime_ps": 22, "percent_of_heat": 4.2}, {"branch": 3, "at": "q = (0, 0, 1/5)", "equivalent_wavevectors": 2, "frequency_cm-1": 49, "speed_km_per_s": 5.7, "lifetime_ps": 20, "percent_of_heat": 3.7}, {"branch": 3, "at": "q = (1/9, 1/7, −1/5)", "equivalent_wavevectors": 4, "frequency_cm-1": 64, "speed_km_per_s": 5.2, "lifetime_ps": 13, "percent_of_heat": 3.5}, {"branch": 2, "at": "q = (1/9, 0, −1/5)", "equivalent_wavevectors": 2, "frequency_cm-1": 26, "speed_km_per_s": 3.4, "lifetime_ps": 50, "percent_of_heat": 3.0}, {"branch": 3, "at": "q = (0, 1/7, 1/5)", "equivalent_wavevectors": 4, "frequency_cm-1": 68, "speed_km_per_s": 5.3, "lifetime_ps": 10, "percent_of_heat": 2.9}, {"branch": 3, "at": "q = (1/9, 1/7, 0)", "equivalent_wavevectors": 4, "frequency_cm-1": 68, "speed_km_per_s": 5.4, "lifetime_ps": 9.7, "percent_of_heat": 2.8}], "heat_capacity_weighted_anharmonic_linewidth_percent_of_frequency": 2.6, "cubic_forces_at_classical_thermal_displacements_percent_of_harmonic": 15, "four_phonon_percent_of_heat_carrying_phonons_scattering": 10, "tunnelling_percent_of_conductivity": 11}, "structure": {"cell": {"a": 5.767, "b": 5.931, "c": 10.051, "beta": 124.88}, "sites": [["Sr", "2a", 0, 0.2077, 0], ["Ca", "2a", 0.2615, 0.2449, 0.7501], ["La", "2a", 0.5228, 0.3019, 0.4978], ["Sb", "2a", 0.7616, 0.2488, 0.2505], ["O", "2a", 0.0984, 0.2163, 0.4804], ["O", "2a", 0.4425, 0.291, 0.0194], ["O", "2a", 0.5315, 0.0674, 0.3018], ["O", "2a", 0.6254, 0.481, 0.8066], ["O", "2a", 0.878, 0.0326, 0.6934], ["O", "2a", 0.9918, 0.4433, 0.2071]], "relaxed_in": "r²SCAN", "starting_structure": "a calculated one from the Alexandria database"}, "ground_state": {"method": "r²SCAN", "program": "dft", "energy_above_hull_meV_per_atom": 0, "magnetic_order": "none"}, "notes_on_the_results": {"notes": ["The conductivity would be 10% higher without four-phonon scattering, and unchanged in the relaxation-time approximation.", "Our own correction for the longest sound waves, which phono3py's mesh samples poorly, gives 19% of the conductivity.", "The grains' walls are taken to scatter every phonon. The conductivity in grains includes 0.35 W/(m K) of tunnelling, which was calculated again with the walls' scattering added to the modes' widths. The values by axis within one grain include tunnelling.", "Tunnelling isn't calculated again for the mean values without four-phonon scattering and with one isotope of each element, but is held at 0.35 W/(m K).", "By the fitted force constants, the lowest optical mode at Γ is 85 cm⁻¹, with 37% of its kinetic energy on La, 30% on Sr, 17% on Sb and 16% on O; and the lowest mode of the waves that double the cell, at q = (0, 0, 1/2), is 61 cm⁻¹, moving the atoms mostly along a, with 33% of its kinetic energy on La, 20% on Sb, 20% on O and 19% on Sr. A mode can be low because its atoms are heavy, so these shares needn't show which atom is held most loosely.", "A separate calculation of its harmonic spectrum, by frozen waves, found no imaginary mode at its own wavevectors."]}, "run_times": {"this_property": ["Drawing of randomly displaced supercells: 3 s on 4 vCPUs (AMD EPYC).", "r²SCAN single point, 116 runs: from 7 s (100 atoms, 2 k-points) to 40 s (100 atoms, 6 k-points) on 16 vCPUs, summing to 29 min.", "r²SCAN single point, 30 runs: from 17 s to 25 s (both of those: 60 atoms, 4 k-points) on 4 vCPUs (AMD EPYC), summing to 11 min.", "r²SCAN DFPT permittivity and Born charges with their ground state (20 atoms, 36 k-points, further k-points of its own for the field's response): 18 s on 16 vCPUs (AMD EPYC).", "phono3py and FourPhonon, phonon Boltzmann transport with three-phonon scattering and randomly sampled four-phonon processes, after a fit of force constants to given forces (20 atoms, 315 three-phonon q-points): 11 min on 16 vCPUs (AMD EPYC).", "Together these used 11 vCPU-hours."]}}